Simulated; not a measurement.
{"formula": "Sn2Ge2O7", "space_group": "P-1", "property": "point defect", "of": {"defect": "Ge vacancy", "site": ["Ge", "2i", 0.1432, 0.8919, 0.3693]}, "method": {"name": "r²SCAN supercell at one k-point, searched from several starting structures in PBEsol, corrected for its size, and set against HSE06's band edges", "program": "VASP 6.6.1, with our DFT code for the band edges and the permittivity, and pydefect 0.10.1 for the correction", "known_error": "This sort of defect wasn't checked systematically, but donors' levels deeper than 0.1 eV were 0.4 eV from measured ones on average, and anion vacancies' 0.6 eV; formation energies were 0.5 eV off for Schottky and Frenkel pairs, nearly all in halides, and a like calculation of neutral oxygen vacancies was 0.8 eV off."}, "notes": ["Charges from +4 to −4 were calculated, in a supercell of 88 atoms whose images lie 9.0 Å apart. There, at one mean-value k-point, away from Γ, VASP relaxed 28 defect structures with PBEsol, and then, with r²SCAN, the best at each charge that the defect held. A relaxation stops, often at its first step in the second functional, once it is predicted to gain under 4 meV more in the first or 8 meV in the second, and that gain is counted. One that runs out of steps may have up to 50 meV left. The size correction (after Kumagai and Oba) uses a static permittivity of 10 to 22 by axis. Of two sites it is on the one that is lowest at a charge of 0, by 0.19 eV in PBEsol. Its other charges were started only there, and on another site its levels may differ. Of the four sites that Ge has, only three were calculated.", "The remaining notes are on the crystal's structure and ground state.", "The gap in r²SCAN is typically 20 to 30% too narrow, by our tests."], "caution": "Some of these results are doubtful; see the notes after them.", "structure": {"cell": {"a": 6.834, "b": 6.854, "c": 13.157, "alpha": 80.64, "beta": 83.79, "gamma": 81.94}, "sites": [["Sn", "2i", 0.0761, 0.1871, 0.1388], ["Sn", "2i", 0.1417, 0.4125, 0.347], ["Sn", "2i", 0.3407, 0.259, 0.642], ["Sn", "2i", 0.4325, 0.7446, 0.1304], ["Ge", "2i", 0.064, 0.2904, 0.8728], ["Ge", "2i", 0.1432, 0.8919, 0.3693], ["Ge", "2i", 0.3527, 0.7721, 0.5761], ["Ge", "2i", 0.4402, 0.7947, 0.8014], ["O", "2i", 0.0534, 0.4753, 0.1817], ["O", "2i", 0.0439, 0.2541, 0.6334], ["O", "2i", 0.0781, 0.1284, 0.2992], ["O", "2i", 0.0977, 0.8812, 0.138], ["O", "2i", 0.1455, 0.2893, 0.9917], ["O", "2i", 0.1877, 0.9234, 0.4944], ["O", "2i", 0.2182, 0.7833, 0.8763], ["O", "2i", 0.2498, 0.5583, 0.6293], ["O", "2i", 0.2898, 0.23, 0.7979], ["O", "2i", 0.3661, 0.7669, 0.3153], ["O", "2i", 0.3899, 0.0903, 0.1443], ["O", "2i", 0.3807, 0.9309, 0.67], ["O", "2i", 0.4177, 0.2679, 0.4918], ["O", "2i", 0.4351, 0.4212, 0.2391]], "relaxed_in": "r²SCAN", "starting_structure": "a calculated one from the Materials Project"}, "values": {"stable_charges": null, "transition_levels": null, "formation_energy_with_fermi_level_at_valence_band_top_eV": null, "formation_energy_with_fermi_level_in_mid_gap_eV": null}, "ground_state": {"method": "r²SCAN", "program": "our DFT code", "energy_above_hull_meV_per_atom": 88, "magnetic_order": "none"}, "notes_on_the_results": {"notes": ["The band edges are HSE06's, by our DFT code, 3.1 eV apart. Aligned by the mean electrostatic potential, HSE06's valence-band top lies 0.42 eV below r²SCAN's, and its conduction-band bottom 0.28 eV above r²SCAN's, whose gap is 2.39 eV with the supercell's settings. These values leave out spin–orbit coupling, which hardly changes the ground state's gap. Unless it is said below, a deep level stays put while those edges move, so its depth changes by that edge's shift.", "The defect's levels aren't settled, since at a charge of +4, +2 and +1 the whole cell rearranged. Started from the same rearrangement, the perfect supercell falls by 0.11 eV in PBEsol, so at the search's rough settings the crystal itself isn't stable.", "The study goes on without counting those runs of the defect, so none of the numbers below is settled. That leaves no calculated state at a charge of +4 and +1, though one there may be stable. It may lie far lower, so any formation energy below may be far too high, and any charge beyond those that were calculated is a guess. Started from the distortion around one of the defect's states, the perfect supercell falls by 0.12 eV in PBEsol, and each state's energy may hold a gain of that kind. As the Fermi level rises through the gap, the defect's charge goes from 0 to −1, then −2, then −4. (0/−1) lies 1.00 eV above the valence-band top and 2.08 eV below the conduction-band bottom. (−1/−2) lies 1.17 eV above the valence-band top and 1.91 eV below the conduction-band bottom. (−2/−4) lies 1.96 eV above the valence-band top and 1.13 eV below the conduction-band bottom. It takes more than one electron at once (negative U), and there the charge −3 lies 0.17 eV higher.", "At a charge of 0, its 4 nearest O (at first 1.74 to 1.78 Å away) move by 0.1 to 0.5 Å outwards, and 8 atoms have between them formed 3 Ge–O bonds of 1.96 to 2.05 Å and 1 O–Sn bond of 2.07 Å. At a charge of −1, with one unpaired electron and 45% of the atoms' spin on one Sn, its 4 nearest O (at first 1.74 to 1.78 Å away) move by 0.1 to 0.5 Å outwards, and 8 atoms have between them formed 3 Ge–O bonds of 1.94 to 2.10 Å and 1 O–Sn bond of 2.08 Å. At a charge of −2, its 4 nearest O (at first 1.74 to 1.78 Å away) move by up to 0.5 Å outwards, and 6 atoms have between them formed 2 Ge–O bonds of 1.92 to 2.01 Å and 1 O–Sn bond of 2.08 Å. At a charge of −4, its 4 nearest O (at first 1.74 to 1.78 Å away) move by 0.1 to 0.4 Å outwards, and 8 atoms have between them formed 2 Ge–O bonds of 1.94 Å and 2 O–Sn bonds of 2.22 to 2.25 Å.", "Formation energy, not settled: 3.79 eV with the Fermi level in mid-gap (4.70 eV at the valence-band top and −1.56 eV at the conduction-band bottom), under the conditions of growth that favour the defect most, with a chemical potential, counted from the element at 0 K, of 0.00 eV for Ge, in equilibrium with elemental Ge. Where the energy is below zero, the defect would form until it had moved the Fermi level. These energies put the crystal 88 meV per atom above its competing phases of other formulas, so it is taken as level with them, which narrows the chemical potentials' range or fixes them.", "At a charge of −4 the defect can capture a hole from the valence-band top, which frees 1.78 eV. Its luminescence isn't settled, since its levels aren't, so these numbers are only for information. The atoms then move, by 7.2 amu^½ Å in mass-weighted distance, and give 0.80 eV to phonons, so the emission peaks at 0.98 eV. Of that relaxation, 0.25 eV is the correction for the cell's size, mostly for the ions' polarisation beyond it. The motion and its forces are only those within the cell. By the forces that set off that motion, the phonons' mean energy is 37 meV, and so the Huang–Rhys factor is 22. That makes the band 0.41 eV wide at half its height in the cold, and 0.52 eV at 300 K. The two states' parabolas cross 0.30 eV up, which is the classical barrier to capture without light. Any error in HSE06's gap passes into these energies. This capture is at the level (−3/−4), 1.78 eV above the valence-band top and 1.30 eV below the conduction-band bottom. That isn't among the levels above, since the state at a charge of −3 misses being stable by 0.17 eV where it comes nearest. In that state, with one unpaired electron and 56% of the atoms' spin on one Sn and one O, its 4 nearest O (at first 1.74 to 1.78 Å away) move by up to 0.4 Å outwards, and 10 atoms have between them formed 3 Ge–O bonds of 1.96 to 2.04 Å and 2 O–Sn bonds of 2.11 to 2.36 Å.", "At a charge of +4, +2 and 0 at least one starting structure didn't settle, or rearranged the whole cell, and is left out. It didn't settle on every site, so a lower one may have been missed.", "These further numbers aren't settled. States at a charge of +4, +2 and +1 aren't counted, since the whole cell rearranged. If they are counted, then by r²SCAN's own states, at +4, +3, +2, +1, 0, −1, −2, −3 and −4, (+4/−1) lies 1.07 eV above the valence-band top, the uncounted state at a charge of +2 misses being stable by 0.27 eV and the uncounted state at a charge of +1 misses being stable by 0.04 eV. A rearranged cell's energy may include the 0.11 eV that the perfect supercell gains too."]}, "run_times": {"this_property": ["Our DFT code, r²SCAN single point (44 atoms, 18 k-points): 19 s on 4 vCPUs (AMD EPYC 9R45).", "Our DFT code, HSE06 single point with band energies (44 atoms, 18 k-points, bands at 1 k-point): 3.4 min on 32 vCPUs (AMD EPYC).", "Our DFT code, r²SCAN single point with band energies (44 atoms, 50 k-points, bands at 4 k-points): 3 s on one H100 GPU.", "Our DFT code, r²SCAN DFPT Γ-point phonons, permittivity and Born charges with their ground state (44 atoms, 24 k-points, further k-points of its own for the field's response): 10 s on one H100 GPU.", "pydefect, finite-size charge corrections, 34 runs: 2 to 4 s each on 4 vCPUs, summing to 84 s.", "Its runs, timed or not, include those on the perfect crystal, and any on an element, but not those behind its hull of competing phases."]}}